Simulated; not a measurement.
{"formula": "CaCuF5", "space_group": "C2/c", "property": "band gap and magnetic moments under pressure", "method": {"name": "r²SCAN, from cells of slightly less and more volume with the shape and atoms relaxed, at 0 K", "program": "dft", "known_error": "In our tests of r²SCAN on nine mostly stiff crystals without moments, the gap's dE/d ln V was on average 1.0 eV from the measured one and its dE/dP 7 meV per GPa, though a soft crystal's error per GPa can be many times that, and those tests say nothing of a magnet's slopes."}, "notes": ["The remaining notes are on the crystal's structure and ground state.", "r²SCAN can choose the wrong magnetic order, or give one to a crystal that really has none."], "caution": "Some of these results are doubtful; see the notes after them.", "structure": {"cell": {"a": 8.902, "b": 6.374, "c": 7.491, "beta": 114.99}, "sites": [["Ca", "4e", 0, 0.454, 0.25], ["Cu", "4a", 0, 0, 0], ["F", "4e", 0, 0.0663, 0.25], ["F", "8f", 0.0132, 0.293, 0.9747], ["F", "8f", 0.2278, 0.0221, 0.6173]], "relaxed_in": "r²SCAN", "starting_structure": "a calculated one from the Materials Project"}, "values": {"gap_slope_with_pressure_meV_per_GPa": null, "gap_slope_with_log_volume_eV": null, "least_direct_gap_slope_with_log_volume_eV": null, "log_moment_slope_with_log_volume": null, "hydrostatic_bulk_modulus_GPa": null}, "ground_state": {"method": "r²SCAN", "program": "dft", "energy_above_hull_meV_per_atom": 9, "band_gap_eV": 1.42, "magnetic_order": "antiferromagnetic"}, "notes_on_the_results": {"notes": ["Under pressure the structure rearranges, with atoms moving by up to 0.19 Å, so the numbers that follow may be far off, and don't count as results. With 2% less and more volume (steps of 0.02 in ln V), and the shape and atoms relaxed, in the same magnetic order, the pressure changes by +1.06 and −1.55 GPa, which is a bulk modulus of 65.2 GPa. Each 1% of volume changes a by 0.30%, b by 0.39% and c by 0.28%, and the angles too. The r²SCAN gap changes by +6 meV when squeezed and by −8 meV when stretched, so dE/d ln V is −0.35 eV and dE/dP is 5.3 meV per GPa. The gap stays direct, so the least direct gap has nearly the same slope. The integral of the spin density's size, which is 0.27 μB per atom, changes by +0.03% when squeezed and by +0.02% when stretched, so d ln m/d ln V is 0.00.", "Its elastic constants didn't settle whether the structure is mechanically stable, and these results are for it with its symmetry kept.", "The remaining notes are on the crystal's structure and ground state.", "Without a U, the gap in r²SCAN of a compound with moments on an open d shell can be several times too narrow."]}, "run_times": {"this_property": ["r²SCAN relaxation in a fixed cell, 11 runs (28 atoms, 120 k-points, spin-polarised): from 38 s (1 step) to 1.7 min (8 steps) on 16 vCPUs (AMD EPYC), summing to 12 min.", "r²SCAN single point with band energies, 3 runs (28 atoms, 120 k-points, spin-polarised): from 47 s to 69 s (both of those: bands at 69 k-points) on 16 vCPUs (AMD EPYC), summing to 2.9 min.", "Together these used 4.0 vCPU-hours."]}}